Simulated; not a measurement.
{"formula": "C8H40N4O16P4", "space_group": "P2_1/c", "property": "refractive index and optical absorption", "method": {"name": "r²SCAN+rVV10 by independent particles, moved to HSE06's gap, without excitons, local fields, phonons or spin–orbit coupling", "program": "dft", "known_error": "In our tests on 54 crystals with direct gaps over 1.2 eV, it missed the refractive index measured below the gap by 3% on average, while Abbe numbers were about a quarter too high, and absorption near the edge was often only half the measured."}, "notes": ["Local fields would lower the index and the absorption most for light polarised perpendicular to its chains.", "The onsets share the error of HSE06's gap. In our tests on 19 crystals other than halides to which it gave over 6 eV, HSE06 missed the measured gap, mostly an edge of absorption, by 0.65 eV on average, and was usually too narrow.", "The remaining notes are on the crystal's structure and ground state.", "The gap in r²SCAN+rVV10 is typically 20 to 30% too narrow, by our tests."], "structure": {"cell": {"a": 6.754, "b": 9.06, "c": 9.445, "beta": 92.67}, "sites": [["C", "4e", 0.2064, 0.1433, 0.7468], ["C", "4e", 0.273, 0.1118, 0.355], ["H", "2a", 0, 0, 0], ["H", "2b", 0.5, 0, 0], ["H", "4e", 0.0499, 0.1484, 0.7689], ["H", "4e", 0.1216, 0.1115, 0.3903], ["H", "4e", 0.1907, 0.157, 0.1472], ["H", "4e", 0.2269, 0.079, 0.6513], ["H", "4e", 0.2607, 0.7048, 0.1865], ["H", "4e", 0.29, 0.0939, 0.8355], ["H", "4e", 0.3194, 0.0002, 0.3294], ["H", "4e", 0.3737, 0.1584, 0.4365], ["H", "4e", 0.4252, 0.2091, 0.1929], ["P", "4e", 0.2449, 0.6803, 0.4806], ["O", "4e", 0.0328, 0.6193, 0.4524], ["O", "4e", 0.231, 0.6827, 0.0829], ["O", "4e", 0.3313, 0.7336, 0.3448], ["O", "4e", 0.3716, 0.5623, 0.5593], ["N", "4e", 0.2801, 0.2048, 0.2262]], "relaxed_in": "r²SCAN+rVV10", "starting_structure": "a calculated one from the Materials Project"}, "values": {"refractive_index_at_long_wavelengths": 1.53, "electronic_permittivity": 2.35, "refractive_index_at_589_nm": 1.54, "birefringence_at_long_wavelengths": 0.009, "birefringence_at_589_nm": 0.009, "abbe_number": 86, "onset_of_direct_absorption_at_1_per_μm_eV": 8.39, "onset_above_band_gap_eV": 0.58, "onset_of_direct_absorption_at_10_per_μm_eV": 9.37, "direct_absorption_at_589_nm_per_μm": 0, "efficiency_of_an_ideal_solar_cell_0.5_μm_thick_by_direct_absorption_percent": 0.0}, "ground_state": {"method": "r²SCAN+rVV10", "program": "dft", "energy_above_hull_meV_per_atom": 60, "magnetic_order": "none"}, "notes_on_the_results": {"notes": ["Every transition is moved up by 1.30 eV, which makes the least direct gap 7.92 eV, as in HSE06. The band gap in HSE06 is 7.81 eV, and without phonons nothing is absorbed between the two.", "The transition across r²SCAN+rVV10's least direct gap, at Γ, is forbidden or nearly so: its Kane energy 2|p|²/m is under 0.01 eV. The first transition at that point whose mean Kane energy is 1 eV or more lies 1.40 eV higher.", "Direct absorption that is under 1 per μm, but can still matter in a thick piece, begins at the least direct gap of 7.92 eV.", "Some polarisation reaches 1 per μm at 8.34 eV, and at 8.48 eV all of them do, a spread of 0.14 eV. The first polarisation lies at 10° from c and the last nearly perpendicular to the bc plane, 84° apart.", "Up to 15 eV, the mean ε₂, smoothed by 0.1 eV, has a peak of 3.5 at 14.7 eV."]}, "run_times": {"this_property": ["HSE06 single point with band energies (72 atoms, 12 k-points, bands at 7 k-points): 29 s on 16 vCPUs (AMD EPYC).", "r²SCAN+rVV10 single point with independent-particle optics (72 atoms, 36 k-points, 275 bands, k·p interpolation between the k-points): 47 s on 16 vCPUs (AMD EPYC).", "r²SCAN+rVV10 single point with independent-particle optics (72 atoms, 36 k-points, 1 k-point for the optics, 123 empty bands): 36 s on 16 vCPUs (AMD EPYC).", "Together these used 30 vCPU-minutes."]}}